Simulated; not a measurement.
{"formula": "KAl2O2(PO4)", "space_group": "C2/c", "property": "Bader charges", "method": {"name": "r²SCAN, with Bader's analysis of the density", "program": "our DFT code", "known_error": "In our tests on over 100 crystals, our DFT code's and VASP's mean charges of an element differed by 0.01 e in the median, and by about 0.3 e at most, in perchlorates, where our DFT code's match a calculation with all the electrons."}, "notes": ["Sites are numbered by element in the order of the structure's list, and are given only where an element's atoms differ by 0.05 e or more.", "A Bader charge is not an oxidation state: in a salt it's usually smaller, and in an alloy it also counts how the atoms share the space.", "Our own script averages the atoms' charges, and gives any maximum of the density on a bond between two like atoms of a non-metal or metalloid to those atoms.", "The remaining notes are on the crystal's structure and ground state.", "The gap in r²SCAN is typically 20 to 30% too narrow, by our tests."], "values": {"mean_charges_e": {"K": 0.87, "Al": 2.59, "P": 3.92, "O": -1.66}, "charges_of_unlike_sites_e": {"O1": -1.64, "O2": -1.71, "O3": -1.64}, "mean_basin_volumes_Å3": {"K": 18.4, "Al": 3.4, "P": 2.7, "O": 16.1}}, "structure": {"cell": {"a": 8.302, "b": 11.171, "c": 5.852, "beta": 112.33}, "sites": [["K", "4e", 0, 0.1003, 0.25], ["Al", "8f", 0.1238, 0.4231, 0.1424], ["P", "4e", 0, 0.7966, 0.25], ["O", "8f", 0.0668, 0.2786, 0.9852], ["O", "8f", 0.1258, 0.455, 0.4472], ["O", "8f", 0.1428, 0.1186, 0.7385]], "relaxed_in": "r²SCAN", "starting_structure": "a calculated one from the Alexandria database"}, "ground_state": {"method": "r²SCAN", "program": "our DFT code", "energy_above_hull_meV_per_atom": 52, "magnetic_order": "none"}, "run_times": {"this_property": ["Our DFT code, r²SCAN single point with Bader charges (20 atoms, 175 k-points): 10 s on 16 vCPUs (Intel Xeon)."]}}